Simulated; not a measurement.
{"series": "A free film of monoclinic (P2₁/c) HfO2 with (001) faces, at its crystal's own lattice, with 2 × (H2O taken up) on each face of the cell", "what_changes": "the thickness", "about": "These values are gathered from the members' own records, and the series may have further members that aren't given here. A pair of members is compared in the methods that have both. The methods disagree on it if two put it in opposite orders, each by more than any stated margin, and it's otherwise too close to tell if one is within that margin. Signs are counted likewise. A percentage is null where the mean size is within the margin. Agreement between methods doesn't show that they're right.", "quantities": [{"quantity": "the mean surface energy of its two faces, against free H2O at 0 K, in J/m²", "methods_and_checks": ["Single points, in VASP unless another code is named, on r²SCAN+rVV10 structures that the learned potential PET-MAD searched, at 0 K with static nuclei. One-shot HSE06 is HSE06's energy and levels on r²SCAN+rVV10's orbitals, without self-consistency. r²SCAN+rVV10's adsorption energies of water, with no vibrations, against 10 heats measured on oxides' powders: 39% off on average (our mark is 25%), and 10 are too large in size; the changes between them are 59% off (mark 50%), and 26 of 33 go the right way. This missed our marks. r²SCAN+rVV10's adsorption energies of water and ammonia, with no vibrations, against 6 from thermal desorption off single faces of TiO2 and MgO: 24% off on average (our mark is 25%), and 5 are too large in size; the changes between them are 40% off (mark 50%), and 6 of 6 go the right way. This met our marks. r²SCAN+rVV10's surface energies with water, against 7 measured on powders: 62% off on average (our mark is 25%), and 0 are too large in size; the changes between them are 92% off (mark 50%), and 13 of 17 go the right way. This missed our marks. A search with twice the effort, from another seed, found a lower form, by over 0.02 J/m², in 3 of 34 films with an ending or moved ions that keep their phase. The largest gain was 0.09 J/m², or 8% of their mean surface energy. The records give the forms so found, but a film with no such start may have missed as much."], "members": [{"member": "2 layers", "note": "The bare film that its change counts from is only metastable, 0.49 J/m² over one that has left the phase, in r²SCAN+rVV10.", "r²SCAN+rVV10": -0.046, "r²SCAN": -0.083, "PBEsol": -0.141, "LDA": -0.407, "one-shot HSE06": 0.04, "HSE06": 0.034}, {"member": "4 layers", "r²SCAN+rVV10": -0.037, "r²SCAN": -0.083, "PBEsol": -0.141, "LDA": -0.404, "one-shot HSE06": 0.038, "HSE06": 0.032}, {"member": "6 layers", "r²SCAN+rVV10": -0.036, "r²SCAN": -0.083, "PBEsol": -0.141, "LDA": -0.407, "one-shot HSE06": 0.038, "HSE06": 0.032}, {"member": "8 layers", "r²SCAN+rVV10": -0.036, "r²SCAN": -0.086, "PBEsol": -0.143, "LDA": -0.404, "one-shot HSE06": 0.034, "HSE06": 0.029}], "agreement": {"margin": 0.02, "all methods": {"on_each_member's_sign": {"agree": 0, "disagree": 4}, "on_each_pair's_order": {"agree": 0, "disagree": 0, "too_close_to_tell": 6}}, "r²SCAN against r²SCAN+rVV10": {"on_each_member's_sign": {"agree": 4, "disagree": 0}, "on_each_pair's_order": {"agree": 0, "disagree": 0, "too_close_to_tell": 6}, "mean_difference": -0.045, "mean_absolute_difference_as_percent_of_the_mean_size": 116.1, "mean_absolute_difference_in_changes_between_members_as_percent_of_their_mean_size": null}, "PBEsol against r²SCAN+rVV10": {"on_each_member's_sign": {"agree": 4, "disagree": 0}, "on_each_pair's_order": {"agree": 0, "disagree": 0, "too_close_to_tell": 6}, "mean_difference": -0.103, "mean_absolute_difference_as_percent_of_the_mean_size": 265.2, "mean_absolute_difference_in_changes_between_members_as_percent_of_their_mean_size": null}, "LDA against r²SCAN+rVV10": {"on_each_member's_sign": {"agree": 4, "disagree": 0}, "on_each_pair's_order": {"agree": 0, "disagree": 0, "too_close_to_tell": 6}, "mean_difference": -0.367, "mean_absolute_difference_as_percent_of_the_mean_size": 946.5, "mean_absolute_difference_in_changes_between_members_as_percent_of_their_mean_size": null}, "one-shot HSE06 against r²SCAN+rVV10": {"on_each_member's_sign": {"agree": 0, "disagree": 4}, "on_each_pair's_order": {"agree": 0, "disagree": 0, "too_close_to_tell": 6}, "mean_difference": 0.0762, "mean_absolute_difference_as_percent_of_the_mean_size": 196.8, "mean_absolute_difference_in_changes_between_members_as_percent_of_their_mean_size": null}, "HSE06 against r²SCAN+rVV10": {"on_each_member's_sign": {"agree": 0, "disagree": 4}, "on_each_pair's_order": {"agree": 0, "disagree": 0, "too_close_to_tell": 6}, "mean_difference": 0.0705, "mean_absolute_difference_as_percent_of_the_mean_size": 181.9, "mean_absolute_difference_in_changes_between_members_as_percent_of_their_mean_size": null}}}, {"quantity": "the film's energy over the compound's usual crystal, against free H2O at 0 K, in meV per cation", "methods_and_checks": ["Single points, in VASP unless another code is named, on r²SCAN+rVV10 structures that the learned potential PET-MAD searched, at 0 K with static nuclei. One-shot HSE06 is HSE06's energy and levels on r²SCAN+rVV10's orbitals, without self-consistency. r²SCAN+rVV10's adsorption energies of water, with no vibrations, against 10 heats measured on oxides' powders: 39% off on average (our mark is 25%), and 10 are too large in size; the changes between them are 59% off (mark 50%), and 26 of 33 go the right way. This missed our marks. r²SCAN+rVV10's adsorption energies of water and ammonia, with no vibrations, against 6 from thermal desorption off single faces of TiO2 and MgO: 24% off on average (our mark is 25%), and 5 are too large in size; the changes between them are 40% off (mark 50%), and 6 of 6 go the right way. This met our marks. r²SCAN+rVV10's surface energies with water, against 7 measured on powders: 62% off on average (our mark is 25%), and 0 are too large in size; the changes between them are 92% off (mark 50%), and 13 of 17 go the right way. This missed our marks. A search with twice the effort, from another seed, found a lower form, by over 0.02 J/m², in 3 of 34 films with an ending or moved ions that keep their phase. The largest gain was 0.09 J/m², or 8% of their mean surface energy. The records give the forms so found, but a film with no such start may have missed as much."], "members": [{"member": "2 layers", "note": "The bare film that its change counts from is only metastable, 0.49 J/m² over one that has left the phase, in r²SCAN+rVV10.", "r²SCAN+rVV10": -38.2, "r²SCAN": -68.1, "PBEsol": -116.4, "LDA": -334.8, "one-shot HSE06": 32.7, "HSE06": 28.3}, {"member": "4 layers", "r²SCAN+rVV10": -15.2, "r²SCAN": -34.3, "PBEsol": -58.0, "LDA": -166.2, "one-shot HSE06": 15.5, "HSE06": 13.2}, {"member": "6 layers", "r²SCAN+rVV10": -9.8, "r²SCAN": -22.9, "PBEsol": -38.8, "LDA": -111.5, "one-shot HSE06": 10.3, "HSE06": 8.8}, {"member": "8 layers", "r²SCAN+rVV10": -7.4, "r²SCAN": -17.6, "PBEsol": -29.3, "LDA": -83.2, "one-shot HSE06": 7.1, "HSE06": 6.0}], "agreement": {"margin": 3.0, "all methods": {"on_each_member's_sign": {"agree": 0, "disagree": 4}, "on_each_pair's_order": {"agree": 0, "disagree": 6}}, "r²SCAN against r²SCAN+rVV10": {"on_each_member's_sign": {"agree": 4, "disagree": 0}, "on_each_pair's_order": {"agree": 5, "disagree": 0, "too_close_to_tell": 1}, "mean_difference": -18.1, "mean_absolute_difference_as_percent_of_the_mean_size": 102.4, "mean_absolute_difference_in_changes_between_members_as_percent_of_their_mean_size": 66.6}, "PBEsol against r²SCAN+rVV10": {"on_each_member's_sign": {"agree": 4, "disagree": 0}, "on_each_pair's_order": {"agree": 5, "disagree": 0, "too_close_to_tell": 1}, "mean_difference": -43.0, "mean_absolute_difference_as_percent_of_the_mean_size": 243.5, "mean_absolute_difference_in_changes_between_members_as_percent_of_their_mean_size": 186.8}, "LDA against r²SCAN+rVV10": {"on_each_member's_sign": {"agree": 4, "disagree": 0}, "on_each_pair's_order": {"agree": 5, "disagree": 0, "too_close_to_tell": 1}, "mean_difference": -156.0, "mean_absolute_difference_as_percent_of_the_mean_size": 885.4, "mean_absolute_difference_in_changes_between_members_as_percent_of_their_mean_size": 727.7}, "one-shot HSE06 against r²SCAN+rVV10": {"on_each_member's_sign": {"agree": 0, "disagree": 4}, "on_each_pair's_order": {"agree": 0, "disagree": 5, "too_close_to_tell": 1}, "mean_difference": 34.1, "mean_absolute_difference_as_percent_of_the_mean_size": 192.9, "mean_absolute_difference_in_changes_between_members_as_percent_of_their_mean_size": 183.8}, "HSE06 against r²SCAN+rVV10": {"on_each_member's_sign": {"agree": 0, "disagree": 4}, "on_each_pair's_order": {"agree": 0, "disagree": 5, "too_close_to_tell": 1}, "mean_difference": 31.7, "mean_absolute_difference_as_percent_of_the_mean_size": 179.7, "mean_absolute_difference_in_changes_between_members_as_percent_of_their_mean_size": 172.9}}}, {"quantity": "the film's gap, in eV", "methods_and_checks": ["Single points, in VASP unless another code is named, on r²SCAN+rVV10 structures that the learned potential PET-MAD searched, at 0 K with static nuclei. One-shot HSE06 is HSE06's energy and levels on r²SCAN+rVV10's orbitals, without self-consistency. The crystals' ionisation energies in HSE06, one-shot or self-consistent, against 9 from photoemission on oxides and GaN: 7% off on average (our mark is 10%), and 3 are too large in size; the changes between them are 71% off (mark 50%), and 24 of 27 go the right way. This missed our marks. A search with twice the effort, from another seed, found a lower form, by over 0.02 J/m², in 3 of 34 films with an ending or moved ions that keep their phase. The largest gain was 0.09 J/m², or 8% of their mean surface energy. The records give the forms so found, but a film with no such start may have missed as much. With hydrogen on the faces, the levels depend on which of several nearly tied arrangements is lowest. In 33 of our first 94 watered films with several forms, those within 0.1 eV of each other differed by over 0.5 eV in the vacuum's step, and by up to 1.9 eV, or 30% of an ionisation energy. One-shot gaps are wider than self-consistent ones by 10% in TiO2, 32% in CeO2, and within 5% of them in our other compounds that had both."], "members": [{"member": "2 layers", "note": "The bare film that its change counts from is only metastable, 0.49 J/m² over one that has left the phase, in r²SCAN+rVV10.", "r²SCAN+rVV10": 4.92, "one-shot HSE06": 6.17, "HSE06": 6.08}, {"member": "4 layers", "r²SCAN+rVV10": 4.74, "one-shot HSE06": 5.97, "HSE06": 5.87}, {"member": "6 layers", "r²SCAN+rVV10": 4.65, "one-shot HSE06": 5.86, "HSE06": 5.77}, {"member": "8 layers", "r²SCAN+rVV10": 4.61, "one-shot HSE06": 5.82, "HSE06": 5.72}], "agreement": {"margin": 0.05, "all methods": {"on_each_member's_sign": {"agree": 4, "disagree": 0}, "on_each_pair's_order": {"agree": 5, "disagree": 0, "too_close_to_tell": 1}}, "one-shot HSE06 against r²SCAN+rVV10": {"on_each_member's_sign": {"agree": 4, "disagree": 0}, "on_each_pair's_order": {"agree": 5, "disagree": 0, "too_close_to_tell": 1}, "mean_difference": 1.22, "mean_absolute_difference_as_percent_of_the_mean_size": 25.9, "mean_absolute_difference_in_changes_between_members_as_percent_of_their_mean_size": 13.7}, "HSE06 against r²SCAN+rVV10": {"on_each_member's_sign": {"agree": 4, "disagree": 0}, "on_each_pair's_order": {"agree": 5, "disagree": 0, "too_close_to_tell": 1}, "mean_difference": 1.13, "mean_absolute_difference_as_percent_of_the_mean_size": 23.9, "mean_absolute_difference_in_changes_between_members_as_percent_of_their_mean_size": 15.7}}}, {"quantity": "the crystal's ionisation energy through the film's faces, as their mean, in eV", "methods_and_checks": ["Single points, in VASP unless another code is named, on r²SCAN+rVV10 structures that the learned potential PET-MAD searched, at 0 K with static nuclei. One-shot HSE06 is HSE06's energy and levels on r²SCAN+rVV10's orbitals, without self-consistency. The crystals' ionisation energies in HSE06, one-shot or self-consistent, against 9 from photoemission on oxides and GaN: 7% off on average (our mark is 10%), and 3 are too large in size; the changes between them are 71% off (mark 50%), and 24 of 27 go the right way. This missed our marks. A search with twice the effort, from another seed, found a lower form, by over 0.02 J/m², in 3 of 34 films with an ending or moved ions that keep their phase. The largest gain was 0.09 J/m², or 8% of their mean surface energy. The records give the forms so found, but a film with no such start may have missed as much. With hydrogen on the faces, the levels depend on which of several nearly tied arrangements is lowest. In 33 of our first 94 watered films with several forms, those within 0.1 eV of each other differed by over 0.5 eV in the vacuum's step, and by up to 1.9 eV, or 30% of an ionisation energy. One-shot gaps are wider than self-consistent ones by 10% in TiO2, 32% in CeO2, and within 5% of them in our other compounds that had both."], "members": [{"member": "2 layers", "note": "The bare film that its change counts from is only metastable, 0.49 J/m² over one that has left the phase, in r²SCAN+rVV10.", "r²SCAN+rVV10": 6.3, "one-shot HSE06": 7.03, "HSE06": 7.01}, {"member": "4 layers", "r²SCAN+rVV10": 6.28, "one-shot HSE06": 7.02, "HSE06": 6.99}, {"member": "6 layers", "r²SCAN+rVV10": 6.28, "one-shot HSE06": 7.02, "HSE06": 6.99}, {"member": "8 layers", "r²SCAN+rVV10": 6.29, "one-shot HSE06": 7.03, "HSE06": 7.0}], "agreement": {"margin": 0.05, "all methods": {"on_each_member's_sign": {"agree": 4, "disagree": 0}, "on_each_pair's_order": {"agree": 0, "disagree": 0, "too_close_to_tell": 6}}, "one-shot HSE06 against r²SCAN+rVV10": {"on_each_member's_sign": {"agree": 4, "disagree": 0}, "on_each_pair's_order": {"agree": 0, "disagree": 0, "too_close_to_tell": 6}, "mean_difference": 0.737, "mean_absolute_difference_as_percent_of_the_mean_size": 11.7, "mean_absolute_difference_in_changes_between_members_as_percent_of_their_mean_size": null}, "HSE06 against r²SCAN+rVV10": {"on_each_member's_sign": {"agree": 4, "disagree": 0}, "on_each_pair's_order": {"agree": 0, "disagree": 0, "too_close_to_tell": 6}, "mean_difference": 0.71, "mean_absolute_difference_as_percent_of_the_mean_size": 11.3, "mean_absolute_difference_in_changes_between_members_as_percent_of_their_mean_size": null}}}, {"quantity": "the energy of the change from the bare film, against free H2O at 0 K, in eV for each (H2O taken up)", "methods_and_checks": ["Single points, in VASP unless another code is named, on r²SCAN+rVV10 structures that the learned potential PET-MAD searched, at 0 K with static nuclei. One-shot HSE06 is HSE06's energy and levels on r²SCAN+rVV10's orbitals, without self-consistency. r²SCAN+rVV10's adsorption energies of water, with no vibrations, against 10 heats measured on oxides' powders: 39% off on average (our mark is 25%), and 10 are too large in size; the changes between them are 59% off (mark 50%), and 26 of 33 go the right way. This missed our marks. r²SCAN+rVV10's adsorption energies of water and ammonia, with no vibrations, against 6 from thermal desorption off single faces of TiO2 and MgO: 24% off on average (our mark is 25%), and 5 are too large in size; the changes between them are 40% off (mark 50%), and 6 of 6 go the right way. This met our marks. r²SCAN+rVV10's surface energies with water, against 7 measured on powders: 62% off on average (our mark is 25%), and 0 are too large in size; the changes between them are 92% off (mark 50%), and 13 of 17 go the right way. This missed our marks. A search with twice the effort, from another seed, found a lower form, by over 0.02 J/m², in 3 of 34 films with an ending or moved ions that keep their phase. The largest gain was 0.09 J/m², or 8% of their mean surface energy. The records give the forms so found, but a film with no such start may have missed as much."], "members": [{"member": "2 layers", "note": "The bare film that its change counts from is only metastable, 0.49 J/m² over one that has left the phase, in r²SCAN+rVV10.", "r²SCAN+rVV10": -1.885, "r²SCAN": -1.722, "PBEsol": -1.683, "LDA": -2.119, "one-shot HSE06": -1.499, "HSE06": -1.499}, {"member": "4 layers", "r²SCAN+rVV10": -1.677, "r²SCAN": -1.501, "PBEsol": -1.495, "LDA": -1.949, "one-shot HSE06": -1.278, "HSE06": -1.279}, {"member": "6 layers", "r²SCAN+rVV10": -1.702, "r²SCAN": -1.523, "PBEsol": -1.514, "LDA": -1.97, "one-shot HSE06": -1.299, "HSE06": -1.3}, {"member": "8 layers", "r²SCAN+rVV10": -1.707, "r²SCAN": -1.529, "PBEsol": -1.517, "LDA": -1.966, "one-shot HSE06": -1.305, "HSE06": -1.306}], "agreement": {"margin": 0.03, "all methods": {"on_each_member's_sign": {"agree": 4, "disagree": 0}, "on_each_pair's_order": {"agree": 3, "disagree": 0, "too_close_to_tell": 3}}, "r²SCAN against r²SCAN+rVV10": {"on_each_member's_sign": {"agree": 4, "disagree": 0}, "on_each_pair's_order": {"agree": 3, "disagree": 0, "too_close_to_tell": 3}, "mean_difference": 0.174, "mean_absolute_difference_as_percent_of_the_mean_size": 10.0, "mean_absolute_difference_in_changes_between_members_as_percent_of_their_mean_size": 7.9}, "PBEsol against r²SCAN+rVV10": {"on_each_member's_sign": {"agree": 4, "disagree": 0}, "on_each_pair's_order": {"agree": 3, "disagree": 0, "too_close_to_tell": 3}, "mean_difference": 0.191, "mean_absolute_difference_as_percent_of_the_mean_size": 10.9, "mean_absolute_difference_in_changes_between_members_as_percent_of_their_mean_size": 9.9}, "LDA against r²SCAN+rVV10": {"on_each_member's_sign": {"agree": 4, "disagree": 0}, "on_each_pair's_order": {"agree": 3, "disagree": 0, "too_close_to_tell": 3}, "mean_difference": -0.258, "mean_absolute_difference_as_percent_of_the_mean_size": 14.8, "mean_absolute_difference_in_changes_between_members_as_percent_of_their_mean_size": 19.6}, "one-shot HSE06 against r²SCAN+rVV10": {"on_each_member's_sign": {"agree": 4, "disagree": 0}, "on_each_pair's_order": {"agree": 3, "disagree": 0, "too_close_to_tell": 3}, "mean_difference": 0.398, "mean_absolute_difference_as_percent_of_the_mean_size": 22.8, "mean_absolute_difference_in_changes_between_members_as_percent_of_their_mean_size": 8.6}, "HSE06 against r²SCAN+rVV10": {"on_each_member's_sign": {"agree": 4, "disagree": 0}, "on_each_pair's_order": {"agree": 3, "disagree": 0, "too_close_to_tell": 3}, "mean_difference": 0.397, "mean_absolute_difference_as_percent_of_the_mean_size": 22.8, "mean_absolute_difference_in_changes_between_members_as_percent_of_their_mean_size": 8.1}}}, {"quantity": "the mean surface stress, in N/m", "methods_and_checks": ["Single points, in VASP unless another code is named, on r²SCAN+rVV10 structures that the learned potential PET-MAD searched, at 0 K with static nuclei. One-shot HSE06 is HSE06's energy and levels on r²SCAN+rVV10's orbitals, without self-consistency. It hasn't been checked against measurements. A search with twice the effort, from another seed, found a lower form, by over 0.02 J/m², in 3 of 34 films with an ending or moved ions that keep their phase. The largest gain was 0.09 J/m², or 8% of their mean surface energy. The records give the forms so found, but a film with no such start may have missed as much."], "members": [{"member": "2 layers", "note": "The bare film that its change counts from is only metastable, 0.49 J/m² over one that has left the phase, in r²SCAN+rVV10.", "r²SCAN+rVV10": 0.77}, {"member": "4 layers", "r²SCAN+rVV10": 0.8}, {"member": "6 layers", "r²SCAN+rVV10": 0.73}, {"member": "8 layers", "r²SCAN+rVV10": 0.83}]}]}